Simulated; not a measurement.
{"property": "migration barrier, by several methods", "host": "ZnS", "host_structure": "zinc-blende", "defect": "interstitial Li", "charge": 1, "unpaired_electrons": 0, "definition": "The highest point of the lowest path that was found on which the guest can travel without end in at least one direction, counted from the defect's lowest form (a form is a relaxed local minimum), at a fixed charge and spin. As for diffusion in equilibrium, the path needn't pass through that form, though a guest that starts there has to get out of it first. The guest may take a host atom's site while that atom stays beside it (within 3.3 Å for the lowest form, unless the path has a lower one, and about 4.7 Å on the way, or 0.3 Å more in the larger cell). It leaves out the energy to form the defect, and any trapping at others. That path is r²SCAN's, for travel in all three dimensions. Only this charge was tried. It needn't be the stable one at a given Fermi level.", "in_every_method": "The structures are r²SCAN's, in fixed supercells on the host's r²SCAN lattice, and the other methods' values are at those. A method shares the doubts of those that it builds on. There is no zero-point, thermal or spin–orbit term, and the two functionals have no added dispersion term. The values are for supercells with no spin polarisation, and a state with opposite moments on two parts of the defect can be lower. A charged cell has a uniform background, and no correction, which would nearly cancel in a barrier.", "check_against_measurements": "Only the two functionals were set against measurements of anything like this defect. The search can miss a lower form or path, which no later method would mend, and a measured barrier can include trapping or be along a harder direction.", "methods": [{"method": "r²SCAN", "program": "dft", "how": "Plane-wave PAW DFT, on the host's r²SCAN lattice, with the supercell fixed and all atoms free. Forms were relaxed from many starts and joined by climbing-image elastic bands, in r²SCAN at 420 eV, in 64 sites with 2×2×2 k-points. The search then went on from its low forms and hops in 216 sites with one mean-value k-point. In all it took 40 relaxations and 10 bands in r²SCAN. r²SCAN's barrier is from single points on the deciding structures, at 520 eV with 2×2×2 k-points. Those runs were made earlier, and aren't among the times below.", "known_error": "It missed 10 loosely measured barriers of interstitials, most in nitrides, by 0.43 eV on average (at worst 1.15 too low).", "barrier_eV": 0.59}, {"method": "HSE06", "program": "dft", "how": "r²SCAN's value, plus the change from r²SCAN to HSE06 in self-consistent single points, in 64 sites at 520 eV with 2×2×2 k-points.", "known_error": "With its own structures it did about as well as r²SCAN on those.", "barrier_eV": 0.6}, {"method": "RPA+ on r²SCAN's orbitals", "program": "dft", "how": "r²SCAN's value, plus the change from r²SCAN to exact exchange with random-phase correlation and a local short-range correction, evaluated once on r²SCAN's orbitals. That is for the whole cell of 64 sites at 500 eV, without the cores' correlation, at the one k-point (½, ½, 0).", "known_error": "It wasn't checked on this sort of defect, and was no nearer than r²SCAN to other guests' measured barriers. Another k-point moved its change by up to 0.24 eV in a test with a small gap, and by 0.03 or less in four others.", "barrier_eV": 0.61, "each_run_with_its_scf": ["13.4 minutes on 32 vCPUs, with 18 GiB", "15.1 minutes on 32 vCPUs, with 18 GiB"]}, {"method": "RPA+ on HSE06's orbitals", "program": "dft", "how": "HSE06's value, plus the change from HSE06 to exact exchange with random-phase correlation and a local short-range correction, evaluated once on HSE06's orbitals. That is for the whole cell of 64 sites at 500 eV, without the cores' correlation, at the one k-point (½, ½, 0).", "known_error": "It wasn't checked on this sort of defect, and was no nearer than r²SCAN to other guests' measured barriers. Other k-points moved its change by up to 0.05 eV in five hops in Si and Ge.", "barrier_eV": 0.62, "each_run_with_its_scf": ["19.2 minutes on 32 vCPUs, with 23 GiB", "20.1 minutes on 32 vCPUs, with 23 GiB"]}, {"method": "CCSD(T) embedded in RPA+", "program": "dft", "how": "The value in RPA+ on HSE06's orbitals, plus the change when coupled cluster with singles, doubles and perturbative triples replaces it for 64 electrons on and around 1 Li, 4 S and 3 Zn, in the same cell and at the same k-point. It keeps about 8 to 11 virtual natural orbitals for each occupied one, with an MP2 correction for more. The rest of the crystal stays in RPA+.", "known_error": "It wasn't checked on this sort of defect, and was no nearer than r²SCAN to other guests' measured barriers. A larger region or more virtual orbitals moved it by up to 0.03 eV in five simple closed-shell hops.", "barrier_eV": 0.61, "each_run_with_its_scf_and_rpa": ["55.2 minutes on 32 vCPUs, with 40 GiB", "53.7 minutes on 32 vCPUs, with 39 GiB"]}], "warnings_in_those_runs": {"correlation_precision": "With these settings, the correlated method runs partly below double precision."}, "structures": {"about": "r²SCAN's places in the smaller cell, in Å, of the atoms near the change, at the minimum and then at the saddle, where like atoms are paired by nearness. The saddle needn't lie beside the minimum, so the arrows needn't show a single hop, and an atom's periodic image may be nearer to the guest than the place that is shown. A star marks CCSD(T)'s region.", "unit_cell_ang": [[5.389, 0.0, 0.0], [0.0, 5.389, 0.0], [0.0, 0.0, 5.389]], "supercell_ang": [[0.0, -10.778, 0.0], [-10.778, 0.0, 0.0], [0.0, 0.0, -10.778]], "atoms": ["Li* 0.00 0.00 0.00 → -0.72 0.72 -0.72", "S* 1.35 1.34 -1.35 → 1.35 1.36 -1.36", "S* -1.35 1.35 1.35 → -1.36 1.36 1.35", "S* -1.35 -1.35 -1.35 → -1.36 -1.35 -1.36", "S* 1.35 -1.35 1.35 → 1.34 -1.34 1.34", "Zn* 0.00 2.79 0.00 → 0.08 2.90 0.08", "Zn* 0.00 0.00 -2.79 → 0.08 -0.08 -2.90", "Zn* -2.80 0.00 0.00 → -2.90 -0.08 0.08", "Zn 0.00 0.00 2.79 → 0.00 -0.01 2.71", "Zn -0.01 -2.79 -0.01 → 0.00 -2.71 0.00", "Zn 2.80 0.00 0.00 → 2.71 -0.01 0.00"]}, "run_times": ["r²SCAN single point, in the DFT code, 2 runs (65 atoms): 15 to 18 s each on 16 vCPUs (AMD EPYC).", "HSE06 single point, in the DFT code, 2 runs (65 atoms): 105 to 127 s each on 16 vCPUs (AMD EPYC).", "RPA+ single point on r²SCAN's orbitals, in the DFT code, 2 runs (65 atoms): 807 to 904 s each on 32 vCPUs (AMD EPYC).", "RPA+ single point on HSE06's orbitals, in the DFT code, 2 runs (65 atoms): 1,157 to 1,211 s each on 32 vCPUs (AMD EPYC).", "CCSD(T) within RPA+ single point on HSE06's orbitals, in the DFT code, 2 runs (65 atoms): 3,222 to 3,314 s each on 32 vCPUs (AMD EPYC)."]}